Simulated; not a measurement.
{"formula": "Ba2Am(BO3)2", "space_group": "C2/m", "property": "relaxed structure and formation energy", "method": {"name": "r²SCAN", "program": "dft", "known_error": "On compounds of Pa to Cm in our tests, with or without rVV10, it missed over 50 measured formation enthalpies by 0.07 to 0.08 eV per atom and 147 volumes by 2.2% on average."}, "notes": ["DFT took every step of the relaxation. No distortion of lower symmetry was looked for, except any that an order of spins or orbitals brings, so the crystal may be unstable against one.", "The values with spin–orbit coupling rest on a further run, with no atom moved and the spins started along c. All the others leave it out. With Pa to Cm we haven't tested the coupling's effect on the formation energy against measurement, and it can differ much between functionals and between programs.", "The hull is built from a list of measured and predicted phases of these elements, in the same method. Most of those were relaxed by a learned potential and then loosely by DFT, which in a few left the potential's cell as it was.", "In our tests the cohesive energies of Th to Cm missed by up to 1 eV per atom.", "The density takes Am's mass number as 243.", "A label such as O1 counts that element's sites, in the structure's order.", "Our list of phases has no other structure of this formula, so none was compared.", "Nearly all the compounds of Am from which the hull is built are copies of like elements' compounds, so a missing competing phase is likelier than usual.", "A partly filled 5f shell has several states in r²SCAN, and a calculation can end in one that is up to 0.1 eV per atom above the lowest, with another gap and another ranking of the magnetic orders. In our tests against measurement, r²SCAN bound trivalent americium too weakly, by about 0.8 eV for each Am atom, and tetravalent by 0.4. So it can make americium divalent where it really isn't.", "The moments on americium are the spins alone, without the orbital moment. In trivalent americium, the usual kind, the orbital moment cancels the spin, so americium may really have no moment.", "Americium has no stable isotope, so this crystal is radioactive.", "r²SCAN can give a metal moments that are too large, or that the real one lacks, and can choose the wrong order."], "caution": "Some of these results are doubtful; see the notes after them.", "structure": {"cell": {"a": 9.862, "b": 5.46, "c": 6.971, "beta": 120.03}, "sites": [["Ba", "4i", 0.2062, 0, 0.6851], ["Am", "2a", 0, 0, 0], ["B", "4i", 0.4487, 0, 0.2539], ["O", "4i", 0.2881, 0, 0.1644], ["O", "8j", 0.0306, 0.2809, 0.2964]], "relaxed_in": "r²SCAN", "before_relaxation": {"source": "a guess, made by putting other elements into another crystal's structure, with its cell estimated from like compounds, by learned potentials and a fit to DFT's volumes", "space_group": "C2/m", "cell": {"a": 9.829, "b": 5.476, "c": 6.975, "beta": 119.84}, "sites": [["Ba", "4i", 0.2073, 0, 0.681], ["Am", "2a", 0, 0, 0], ["B", "4i", 0.4459, 0, 0.2544], ["O", "4i", 0.2852, 0, 0.1721], ["O", "8j", 0.0275, 0.2805, 0.2907]]}}, "values": {"formation_energy_eV_per_atom": -2.954, "energy_above_hull_meV_per_atom": 22, "cohesive_energy_eV_per_atom": 6.21, "band_gap_eV": 0.0, "states_at_fermi_level_per_eV_per_atom": null, "unenhanced_sommerfeld_coefficient_mJ_per_K2_per_mol_of_atoms": null, "density_g_per_cm3": 6.49, "volume_Å3_per_atom": 14.77, "magnetic_order": "ferromagnetic", "kind_of_order_is_decided_in_this_method": false, "net_moment_μB_per_formula_unit": 7.0, "formation_energy_with_spin_orbit_eV_per_atom": -2.941, "band_gap_with_spin_orbit_eV": 0.0, "states_at_fermi_level_with_spin_orbit_per_eV_per_atom": null, "dimensions_of_bonding": 3, "is_polar": false, "nearest_neighbours_Å": {"B–O": 1.38, "Am–O": 2.47, "Ba–O": 2.8}, "neighbours": {"Ba": "9 O at 2.80 to 3.02 Å", "Am": "6 O (4 at 2.47 and 2 at 2.48 Å) [AmO₆ octahedron, angles 77 to 103°]", "B": "3 O (1 at 1.38 and 2 at 1.39 Å)", "O1": "1 B at 1.38 Å, 1 Am at 2.48 Å and 3 Ba (2 at 2.91 and 1 at 3.02 Å)", "O2": "1 B at 1.39 Å, 1 Am at 2.47 Å and 3 Ba (1 at 2.80, 1 at 2.83 and 1 at 2.85 Å)"}, "shortest_distances_of_other_pairs_Å": {"Ba–B": 3.21, "Ba–Ba": 3.56, "Ba–Am": 3.66}, "lowest_mixture_of_other_formulas": [{"formula": "Ba3(BO3)2", "space_group": "C2/c", "share_of_atoms": 0.667, "formation_energy_eV_per_atom": -3.026, "structure_is_from": "our own calculations"}, {"formula": "AmBO3", "space_group": "Cmcm", "share_of_atoms": 0.173, "formation_energy_eV_per_atom": -3.038, "structure_is_by_analogy": true}, {"formula": "Am2O3", "space_group": "Ia-3", "share_of_atoms": 0.13, "formation_energy_eV_per_atom": -3.215}, {"formula": "AmB6", "space_group": "Pm-3m", "share_of_atoms": 0.03, "formation_energy_eV_per_atom": -0.5, "structure_is_by_analogy": true}], "energy_above_that_mixture_meV_per_atom": 22}, "notes_on_the_results": {"notes": ["Through its 9 O, Ba shares faces with 1 Ba and 1 Am, edges with 4 Ba, 3 Am and 3 B, and corners with 6 Ba and 3 B. Through its 6 O, Am shares faces with 2 Ba, edges with 6 Ba, and corners with 6 B. Through its 3 O, B shares edges with 3 Ba, and corners with 3 Ba and 3 Am.", "The formation energy is relative to bcc Ba, distorted double hcp Am (antiferromagnetic in r²SCAN, unlike the real metal), α-rhombohedral B and O₂ molecules.", "The relaxed crystal is itself among the listed phases, one built by analogy with a form of Ba₂CaB₂O₆.", "The magnetic order is undecided, since the lowest states are too close to rank with confidence.", "It has no gap, as the valence and conduction bands overlap, by at least 0.05 eV. r²SCAN puts the filled 5f levels of americium too high and the empty ones too low, which can close a gap, and then makes its magnetic order unreliable. Such salts are usually insulators, so the real crystal may well have a gap.", "With spin–orbit coupling it has no gap, as the valence and conduction bands, of both spins together, overlap by at least 0.06 eV. Without it there is none, as they overlap by at least 0.05 eV. The two overlaps come from different k-points, so a change in them needn't all be the coupling's.", "No value is given for the states at the Fermi level or the Sommerfeld coefficient, since the states vary too steeply with energy there for an average to describe them."]}, "run_times": {"relaxation_and_ground_state": ["r²SCAN single point, 3 runs (11 atoms, spin-polarised): from 21 s (120 k-points, light settings) to 41 s (60 k-points) on 4 vCPUs (Intel Xeon), summing to 99 s.", "r²SCAN single point, 8 runs (spin-polarised): from 7 s (22 atoms, 64 k-points, light settings) to 63 s (11 atoms, 567 k-points) on 16 vCPUs, summing to 3.6 min.", "r²SCAN relaxation (11 atoms, 240 k-points, spin-polarised, 9 steps): 2.8 min on 16 vCPUs (Intel Xeon).", "r²SCAN single point with band energies, 2 runs (11 atoms, 576 k-points, spin-polarised): 35 s (bands at 22 k-points) and 72 s (bands at 391 k-points) on 16 vCPUs (Intel Xeon).", "r²SCAN single point with density of states (11 atoms, 135 k-points, 1,080-point k-mesh for the density of states, spin-polarised): 31 s on 16 vCPUs (Intel Xeon).", "r²SCAN+SOC single point with density of states (11 atoms, 135 k-points, 1,080-point k-mesh for the density of states): 3.3 min on 16 vCPUs (Intel Xeon).", "r²SCAN+SOC single point with band energies (11 atoms, 135 k-points, bands at 17 k-points): 78 s on 16 vCPUs (Intel Xeon).", "Together these used 3.7 vCPU-hours."]}}